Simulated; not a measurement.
{"formula": "Ca2CuFeO3Se", "space_group": "P4/nmm", "property": "effective masses", "method": {"name": "r²SCAN without spin–orbit coupling or phonons, as the bare bands' conductivity masses, averaged over each edge's carriers at 300 K", "program": "The DFT code and BoltzTraP2 26.3.1", "known_error": "We have no test on magnets or on bands as narrow as its electrons', whose masses depend strongly on the functional, and whose real carriers often hop as small polarons."}, "notes": ["A carrier's mass is the harmonic mean over directions.", "The distance to the next band is the least at one k-point, among the states within 0.1 eV of the edge.", "The moments are held in their order, which a real crystal may have lost at 300 K. Another order, even of nearly the same energy, can halve or double a heavy mass.", "Values are capped at 50 mₑ. A heavier mass is only rough, and the interpolation's noise can make it far too light.", "The remaining notes are on the crystal's structure and ground state.", "r²SCAN can choose the wrong magnetic order, or give one to a crystal that really has none."], "caution": "Some of these results are doubtful; see the notes after them.", "structure": {"origin_choice": 2, "cell": {"a": 3.835, "c": 15.341}, "sites": [["Ca", "2c", 0.25, 0.25, 0.199], ["Ca", "2c", 0.25, 0.25, 0.4158], ["Cu", "2a", 0.75, 0.25, 0], ["Fe", "2c", 0.25, 0.25, 0.6836], ["O", "2c", 0.25, 0.25, 0.5608], ["O", "4f", 0.75, 0.25, 0.2947], ["Se", "2c", 0.25, 0.25, 0.896]], "relaxed_in": "r²SCAN", "starting_structure": "a calculated one from the Open Quantum Materials Database"}, "values": {"electron_mass_mₑ": 14, "electron_masses_by_direction_mₑ": {"in the ab plane": 9.1, "along c": "over 50"}, "electron_density_of_states_mass_mₑ": 13, "effective_density_of_conduction_states_at_300_K_per_cm3": 1.2e+21, "distance_to_the_next_conduction_band_of_its_spin_eV": 0.0, "hole_mass_mₑ": 1.1, "hole_masses_by_direction_mₑ": {"in the ab plane": 0.72, "along c": "over 50"}, "hole_density_of_states_mass_mₑ": 3.8, "effective_density_of_valence_states_at_300_K_per_cm3": 1.8e+20, "distance_to_the_next_valence_band_of_its_spin_eV": 0.0}, "ground_state": {"method": "r²SCAN", "program": "dft", "energy_above_hull_meV_per_atom": 11, "magnetic_order": "antiferromagnetic"}, "notes_on_the_results": {"notes": ["Electrons: 9.07 mₑ in the ab plane and 1400 along c, with a harmonic mean of 13.6. Their density-of-states mass, with all bands and valleys, is 12.9 mₑ. At the edge's own wavevector, the next band of its spin lies 0.03 eV higher. Among the states within 0.1 eV of the edge, that vertical distance falls to zero.", "Holes: 0.72 mₑ in the ab plane and over 2200 along c, with a harmonic mean of 1.09. Their density-of-states mass, with all bands and valleys, is 3.76 mₑ. Two bands of one spin meet at the edge.", "The gap of these bands, 0.79 eV, is well under HSE06's, 2.19, but HSE06 can overstate the gaps of such compounds, so either may be the nearer.", "The magnetic cell is twice as large as the crystal's primitive cell. That folds the bands, so the next band can be the same one, brought from another wavevector.", "The remaining notes are on the crystal's structure and ground state.", "Without a U, the gap in r²SCAN of a compound with moments on an open d shell can be several times too narrow."]}, "run_times": {"this_property": ["r²SCAN single point with band energies, 7 runs (32 atoms, 100 k-points, spin-polarised): from 18 s (bands at 2 k-points) to 8.0 min (bands at 252 k-points) on 16 vCPUs, summing to 21 min.", "BoltzTraP2, band interpolation and Boltzmann transport (32 atoms, 20 bands, 682 irreducible k-points): 20 s on 4 vCPUs (AMD EPYC).", "Together these used 5.6 vCPU-hours."]}}